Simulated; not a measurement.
{"formula": "GdCrRuO6", "space_group": "Cc", "property": "orbital make-up of the electronic states", "method": {"name": "r²SCAN+U (U = 1 eV on Cr), with Löwdin's projections of the states", "program": "our DFT code", "known_error": "In our tests on eleven compounds of Cr to Ni, VASP's U, which acts on other orbitals than our DFT code's, gave the d states 1 to 9 points more of the valence edge, in one made the lowest empty state another band's, and moved the d states' centre up by up to 0.4 eV and the anion's p down by up to 0.6 in the five where those were compared, while another choice of orbitals often changes a share by 10 to 60% of itself."}, "notes": ["Our DFT code projects the states on free atoms' orbitals, made orthogonal by Löwdin's method, and our own script averages over energy, so counts and shares are approximate.", "A shell's centre is the mean energy of the middle 80% of its filled states, over all its element's atoms, and its marks are the means around their 10% and 90% points. Its count includes its share of the bonds, so a formally empty shell has one too.", "What a shell has below the lowest energy that is counted, as in the 2s bands of N, O and F, is left out, so its count can be short.", "r²SCAN puts Gd's filled 4f states about 3 eV too high, and its empty ones too low.", "Energies are from the valence-band top, and states are counted down to −12 eV. A shell may have gaps between its marks, so its centre is a mean and needn't be a level. Weight in a distant band can pull a mark far out, and the centre too.", "The U lowers the filled states of the shell that it acts on and raises the empty ones, so these figures depend on its size.", "The shares of the highest filled and the lowest empty state are means over any states that are degenerate with them. Those within 0.3 eV can differ, since a flatter band nearby can outweigh that state.", "The rest of the states lies in shells that aren't named, such as most elements' outer s, or in no orbital, as between the atoms. Most metals' empty p shells aren't projected on, so their neighbours' counts and shares take in part of that weight.", "The d shell of Gd is wide enough to take in part of the neighbours' states, so its weight in the filled states can be too high.", "These states are calculated without spin–orbit coupling, which would split Gd 4f.", "The remaining notes are on the crystal's structure and ground state.", "r²SCAN+U can choose the wrong magnetic order, or give one to a crystal that really has none.", "With a U, an order of the d orbitals can distort a crystal far more than it really does."], "caution": "The crystal's structure or ground state is in some doubt; see the notes after the results.", "structure": {"cell": {"a": 5.027, "b": 8.812, "c": 9.873, "beta": 90.54}, "sites": [["Gd", "4a", 0, 0.0015, 0], ["Cr", "4a", 0.002, 0.3365, 0.7506], ["Ru", "4a", 0.494, 0.1656, 0.752], ["O", "4a", 0.1259, 0.4932, 0.6457], ["O", "4a", 0.1752, 0.1813, 0.6424], ["O", "4a", 0.1757, 0.1799, 0.1484], ["O", "4a", 0.3021, 0.3169, 0.8603], ["O", "4a", 0.3173, 0.3166, 0.3565], ["O", "4a", 0.3604, 0.001, 0.862]], "relaxed_in": "r²SCAN+U (U = 1 eV on Cr)", "starting_structure": "a calculated one from the Open Quantum Materials Database"}, "values": {"filled_shells": {"Gd 5d": {"electrons_per_atom": 1.0, "centre_eV": -3.77, "lower_mark_eV": -6.0, "upper_mark_eV": -1.2}, "Gd 4f": {"electrons_per_atom": 7.1, "centre_eV": -3.27, "lower_mark_eV": -3.7, "upper_mark_eV": -2.8}, "Cr 3d": {"electrons_per_atom": 3.9, "centre_eV": -3.23, "lower_mark_eV": -5.8, "upper_mark_eV": -0.5}, "Ru 4d": {"electrons_per_atom": 5.5, "centre_eV": -4.26, "lower_mark_eV": -6.3, "upper_mark_eV": -0.5}, "O 2p": {"electrons_per_atom": 4.8, "centre_eV": -3.3, "lower_mark_eV": -5.8, "upper_mark_eV": -1.2}}, "shares_within_0.3_eV_of_the_valence_band_top_percent": {"O 2p": 52, "Ru 4d": 28, "Cr 3d": 14, "Gd 5d": 2, "Gd 4f": 1, "the rest": 3}, "shares_within_0.3_eV_of_the_conduction_band_bottom_percent": {"Cr 3d": 54, "O 2p": 32, "Ru 4d": 8, "Gd 5d": 2, "the rest": 3}, "shares_of_the_highest_filled_state_percent": {"O 2p": 58, "Ru 4d": 31, "Cr 3d": 7, "Gd 5d": 1, "Gd 4f": 1, "the rest": 2}, "shares_of_the_lowest_empty_state_percent": {"Cr 3d": 58, "O 2p": 29, "Ru 4d": 8, "Gd 5d": 2, "the rest": 4}}, "ground_state": {"method": "r²SCAN+U", "program": "our DFT code", "energy_above_hull_meV_per_atom": 30, "magnetic_order": "antiferromagnetic"}, "notes_on_the_results": {"notes": ["The remaining notes are on the crystal's structure and ground state.", "The crystal's relaxation began in space group P-31c with 18 atoms in the primitive cell, and didn't keep that symmetry.", "The electrons with a U may settle in several states, and this is the lowest that a search found in this cell.", "The crystal has moments on Ru, which has no U, and in our tests on such compounds the gap in r²SCAN+U was typically a third of HSE06's.", "The ground state leaves out spin–orbit coupling, which is strong on Ru, and can change or remove the moments, and with them the order and any gap."]}, "run_times": {"this_property": ["Our DFT code, r²SCAN+U single point with density of states (36 atoms, 72 k-points, 462-point k-mesh for the density of states, spin-polarised): 9.9 min on 16 vCPUs (Intel Xeon)."]}}